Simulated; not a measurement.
{"formula": "BaPd3In2", "space_group": "Cmcm", "property": "optical response and colour of a metal", "method": {"name": "r²SCAN", "program": "dft", "known_error": "In our tests on 21 metals, its reflectance near 633 nm missed the measured one by 4 percentage points in the median, but by 19 to 28 in copper, TiN and AuAl₂, and in an earlier test by 38 in VN."}, "notes": ["The spectrum is that of independent particles, without local fields or spin–orbit coupling. The free electrons' damping isn't calculated, but taken as 0.1 eV. The transitions between bands are smeared by 0.1 eV, and their lifetimes, which would smooth peaks and dips, are left out.", "A reflectance is a flat surface's at normal incidence, and the colour is that of its mirror reflection in daylight. They and ε are means over polarisations. The film is free-standing and has that mean ε, and the sunlight is AM1.5G. The sphere is far smaller than the wavelength, and a value for a range is a mean over photon energy.", "The lowest plasmon is taken as the first energy at which ε₁ rises through zero with an ε₂ under 2, or under 5 if that zero is sharp. The strongest peak of energy loss can lie far higher. Over 8 eV ε₁ often grazes zero, so the plasmon can be many eV wide, and another zero could have counted. Its energy hasn't been tested against measurement."], "caution": "The crystal's structure or ground state is in some doubt; see the notes after the results.", "values": {"unscreened_plasma_energy_of_free_electrons_eV": 3.49, "least_unscreened_plasma_energy_over_polarisations_eV": 2.7, "polarisation_of_plasmon_and_onset": "along c", "lowest_plasmon_eV": 9.37, "interband_onset_eV": null, "reflectance_percent": {"450 nm": 49, "550 nm": 57, "633 nm": 61, "650 nm": 62}, "permittivity_at_633_nm": {"ε1": -7.0, "ε2": 14}, "interband_ε2": {"0.5 eV": 61, "0.75 eV": 42, "1 eV": 32, "1.25 eV": 32, "1.5 eV": 26, "2 eV": 13, "3 eV": 7.6, "5 eV": 4.0}, "plasmonic_quality_−ε1/ε2_at_633_nm": 0.51, "colour_CIELAB": {"L*": 80, "a*": 0, "b*": 7, "C*": 7}, "sunlight_absorbed_by_an_opaque_piece_percent": 39, "daylight_through_a_10_nm_film_percent": 33, "width_of_hyperbolic_range_eV": 0.0, "absorption_of_a_small_sphere_in_water_um2_per_um3": {"400 to 700 nm": 26, "700 to 1350 nm": 4.8}, "mean_interband_ε2_from_800_to_2500_nm": 37}, "structure": {"cell": {"a": 10.904, "b": 8.739, "c": 5.898}, "sites": [["Ba", "4c", 0, 0.1918, 0.25], ["Pd", "4c", 0, 0.5749, 0.25], ["Pd", "8g", 0.1974, 0.7706, 0.25], ["In", "8e", 0.294, 0, 0]], "relaxed_in": "r²SCAN", "starting_structure": "a calculated one from the Alexandria database"}, "ground_state": {"method": "r²SCAN", "program": "dft", "energy_above_hull_meV_per_atom": 59, "magnetic_order": "none"}, "notes_on_the_results": {"notes": ["The free electrons' plasma energy is 3.49 eV (2.7 along a, 3.7 along b and 4.0 along c). The plasmon is given for light polarised along c, where the crystal conducts best. That polarisation's ε₁ first rises through zero at 5.60 eV, but with an ε₂ of 3.5 that is too damped to count as a plasmon. With such a loss a zero counts only if its width is under a fifth of its energy, and this one's width is 4.49 eV. The lowest zero that is sharp, or has little loss, is the plasmon at 9.37 eV.", "For light polarised along c, the ε₂ of the transitions between bands is already over 1 at 0.3 eV, the lowest energy that is looked at, so no onset is given. A clear window, in which it stays under 1 just above the plasmon, is looked for only where the plasmon lies under 5 eV.", "At 633 nm, depending on the polarisation, it reflects 59% along a, 61% along b and 64% along c, a contrast of 5 points.", "The absorption of a small sphere of it in water has no strong, clear peak between 0.5 and 5 eV, but rises to 96 μm² per μm³ by 5 eV. The sphere's plasmon needs ε₁ near −3.5 and a small ε₂.", "From 5.33 eV to 8 eV, the highest that is looked at, ε₁ is negative for one polarisation and positive for another, and that is the widest of several such stretches. But to count as hyperbolic it has to be larger in size than ε₂ in both, and no such range is 0.05 eV wide. Within that stretch it comes nearest at 7.18 eV, where ε is 0.58 + 3.4i along a, 0.52 + 2.7i along b and −0.65 + 3.3i along c.", "The remaining notes are on the crystal's structure and ground state.", "The crystal lies 59 meV per atom above another structure of this formula, one from our own calculations in space group P6mm."]}, "run_times": {"this_property": ["r²SCAN single point with independent-particle optics (12 atoms, 200 k-points, 100-point k-mesh for the optics, 211 bands, k·p interpolation between the k-points): 3.3 min on 4 vCPUs (Intel Xeon)."]}}